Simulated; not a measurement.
{"formula": "K2AgFeCl6", "space_group": "P2_1/c", "property": "relaxed structure and formation energy", "method": {"name": "r²SCAN+U+rVV10 (U = 2.5 eV on Fe)", "program": "dft", "known_error": "On oxides and halides with a U in our tests, it missed measured formation enthalpies by 0.03 eV per atom and volumes by 2% on average. Its competing phases and elements may have used any of our builds. Put on one zero, their energies agreed within 0.13 meV per atom in nine of ten, but about one magnetic run in fifty ended in another state."}, "notes": ["A learned potential took the relaxation's first steps, and DFT finished it. No distortion of lower symmetry was looked for, except any that an order of spins or orbitals brings, so the crystal may be unstable against one.", "The hull is built from a list of measured and predicted phases of these elements, in the same method. Most of those were relaxed by a learned potential and then loosely by DFT, which in a few left the potential's cell as it was.", "The energies of the metals with a U, and of O₂, F₂ and Cl₂, each have a shift that is fitted to measured formation enthalpies.", "A label such as Cl1 counts that element's sites, in the structure's order.", "The formation energy is relative to bcc K, fcc Ag, Fe's fitted energy and Cl₂'s fitted energy.", "Our list of phases has no other structure of this formula, so none was compared.", "In our tests on five chlorides and bromides, the gap in r²SCAN with a U was up to 1.5 eV too narrow.", "r²SCAN+U+rVV10 can choose the wrong magnetic order, or give one to a crystal that really has none."], "structure": {"cell": {"a": 6.904, "b": 7.127, "c": 12.073, "beta": 124.57}, "sites": [["K", "4e", 0.2312, 0.0635, 0.7506], ["Ag", "2a", 0, 0, 0], ["Fe", "2d", 0.5, 0, 0.5], ["Cl", "4e", 0.1786, 0.188, 0.4629], ["Cl", "4e", 0.28, 0.7179, 0.466], ["Cl", "4e", 0.3364, 0.0058, 0.2639]], "relaxed_in": "r²SCAN+U+rVV10 (U = 2.5 eV on Fe)", "before_relaxation": {"source": "a calculated one from the Alexandria database", "space_group": "P2_1/c", "cell": {"a": 7.089, "b": 7.252, "c": 12.299, "beta": 125.17}, "sites": [["K", "4e", 0.2361, 0.0555, 0.7506], ["Ag", "2a", 0, 0, 0], ["Fe", "2d", 0.5, 0, 0.5], ["Cl", "4e", 0.1889, 0.1914, 0.4646], ["Cl", "4e", 0.2756, 0.725, 0.4654], ["Cl", "4e", 0.3339, 0.0091, 0.2646]]}}, "values": {"formation_energy_eV_per_atom": -1.486, "energy_above_hull_meV_per_atom": 0, "band_gap_eV": 1.25, "gap_is_direct": false, "least_direct_gap_eV": 1.33, "density_g_per_cm3": 3.09, "volume_Å3_per_atom": 24.46, "magnetic_order": "antiferromagnetic", "kind_of_order_is_decided_in_this_method": true, "net_moment_μB_per_formula_unit": 0.0, "dimensions_of_bonding": 3, "is_polar": false, "nearest_neighbours_Å": {"Fe–Cl": 2.4, "Ag–Cl": 2.67, "K–Cl": 3.1}, "neighbours": {"K": "9 Cl (8 at 3.10 to 3.40 and 1 at 3.85 Å) [1 more Cl at 4.11 Å]", "Ag": "6 Cl (2 at 2.67, 2 at 2.69 and 2 at 2.70 Å) [AgCl₆ octahedron]", "Fe": "6 Cl (2 at 2.40 and 4 at 2.41 Å) [FeCl₆ octahedron]", "Cl1": "1 Fe at 2.41 Å, 1 Ag at 2.70 Å (Fe–Cl–Ag 153°) and 3 K (1 at 3.10, 1 at 3.30 and 1 at 3.40 Å)", "Cl2": "1 Fe at 2.41 Å, 1 Ag at 2.69 Å (Fe–Cl–Ag 153°) and 3 K (1 at 3.15 and 2 at 3.35 Å)", "Cl3": "1 Fe at 2.40 Å, 1 Ag at 2.67 Å (Fe–Cl–Ag 157°) and 3 K (1 at 3.13, 1 at 3.14 and 1 at 3.85 Å)"}, "shortest_distances_of_other_pairs_Å": {"K–Fe": 3.98, "K–Ag": 3.99}, "lowest_mixture_of_other_formulas": [{"formula": "KFeCl4", "space_group": "P2_1/c", "share_of_atoms": 0.6, "formation_energy_eV_per_atom": -1.492, "structure_is_from": "the Materials Project"}, {"formula": "AgCl", "space_group": "Fm-3m", "share_of_atoms": 0.2, "formation_energy_eV_per_atom": -0.617, "structure_is_from": "the Materials Project"}, {"formula": "KCl", "space_group": "Fm-3m", "share_of_atoms": 0.2, "formation_energy_eV_per_atom": -2.232, "structure_is_from": "the Materials Project"}], "energy_above_that_mixture_meV_per_atom": -21}, "notes_on_the_results": {"notes": ["Through its 6 Cl, Ag shares corners with 6 Fe. Through its 6 Cl, Fe shares corners with 6 Ag. That count leaves out K.", "The relaxed crystal is itself among the listed phases, one from our own calculations.", "Occupations of the d shells' natural orbitals, out of 1 for each spin, with U = 2.5 eV on Fe: Fe, majority 1.00 × 3, 0.99 × 2 and minority 0.36, 0.35, 0.07 × 3.", "The band gap is indirect, from Γ to the zone-boundary point k = (0.5, 0.5, 0). The least direct gap lies at the zone-boundary point k = (0, 0, 0.5). Here k is in the reciprocal axes of the conventional cell."]}, "run_times": {"relaxation_and_ground_state": ["The learned potential PET-OMat, first guess at the structure, which DFT may not use (20 atoms): 8 s on 4 vCPUs (AMD EPYC).", "r²SCAN+U+rVV10 single point, 18 runs: from 7 s (20 atoms, 24 k-points, spin-polarised) to 91 s (40 atoms, 24 k-points, spin-polarised, light settings) on 16 vCPUs, summing to 6.2 min.", "r²SCAN+U+rVV10 relaxation (20 atoms, 36 k-points, spin-polarised, 5 steps): 16 s on 16 vCPUs (AMD EPYC).", "r²SCAN+U+rVV10 single point with band energies, 2 runs (20 atoms, 90 k-points, spin-polarised): 24 s (bands at 42 k-points) and 41 s (bands at 106 k-points) on 16 vCPUs (AMD EPYC).", "Together these used 2.0 vCPU-hours."]}}